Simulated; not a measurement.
{"formula": "ScAlSe3", "space_group": "Ama2", "property": "lattice thermal conductivity", "of": {"temperature_K": 300}, "method": {"name": "harmonic phonons by finite displacements in r²SCAN+rVV10", "program": "Our DFT code for the forces and phonopy 4.13 for the interpolation, with our own scripts for the force constants and sums", "known_error": "In our tests of r²SCAN, 11 of 136 crystals with a measured structure had an imaginary mode, and in 7 crystals whose lowest mode was at 20i to 73i cm⁻¹, VASP's lay within 9 cm⁻¹ of it."}, "notes": ["Wavevectors q are in the reciprocal axes of the conventional cell. After ≡ comes the shortest equivalent one.", "The remaining notes are on the crystal's structure and ground state.", "The gap in r²SCAN+rVV10 is typically 20 to 30% too narrow, by our tests."], "caution": "The crystal's structure or ground state is in some doubt; see the notes after the results.", "values": {"conductivity_W_per_m_K": null}, "structure": {"cell": {"a": 3.863, "b": 21.444, "c": 6.375}, "sites": [["Sc", "4b", 0.25, 0.1714, 0], ["Al", "4b", 0.25, 0.3751, 0.0724], ["Se", "4b", 0.25, 0.0747, 0.7225], ["Se", "4b", 0.25, 0.2754, 0.2504], ["Se", "4b", 0.25, 0.3865, 0.7064]], "relaxed_in": "r²SCAN+rVV10", "starting_structure": "a calculated one from the Alexandria database"}, "ground_state": {"method": "r²SCAN+rVV10", "program": "our DFT code", "energy_above_hull_meV_per_atom": 25, "magnetic_order": "none"}, "notes_on_the_results": {"notes": ["No conductivity was calculated, since the Boltzmann equation needs every phonon to be real.", "There are imaginary modes at 1 of the 6 wavevectors that were calculated. The lowest calculated mode is 12i cm⁻¹ at the zone-boundary point q = (0, 0, 1) ≡ (0, 1, 0). It has 77% of its kinetic energy on Se and 14% on Sc, and moves the atoms mostly along c. So the crystal would probably distort at 0 K, unless zero-point motion prevents it. Heat can make such a structure stable, which harmonic phonons can't show.", "The remaining notes are on the crystal's structure and ground state.", "The crystal lies 25 meV per atom above another structure of this formula, one built by analogy with a form of ScGaSe₃, in space group Pnma."]}, "run_times": {"this_property": ["Our DFT code, r²SCAN+rVV10 single point (10 atoms, 96 k-points): 19 s on 4 vCPUs (AMD EPYC).", "Our DFT code, r²SCAN+rVV10 single point, 81 runs: from 8 s (10 atoms, 96 k-points) to 33 s (20 atoms, 48 k-points) on 16 vCPUs (AMD EPYC), summing to 27 min.", "Our DFT code, r²SCAN DFPT permittivity and Born charges with their ground state (10 atoms, 60 k-points, further k-points of its own for the field's response): 31 s on 16 vCPUs (AMD EPYC).", "phonopy, phonon spectrum and thermal properties from given force constants (10 atoms): 4 s on 4 vCPUs (AMD EPYC).", "phonopy, phonon density of states from given force constants (10 atoms): 3 s on 4 vCPUs (AMD EPYC).", "Together these used 7.4 vCPU-hours."]}}